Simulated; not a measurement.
{"formula": "Cs2Te5", "space_group": "Cmcm", "property": "electronic permittivity and Born charges", "method": {"name": "HSE06 perturbation theory, with the ions held, on the structure from r²SCAN+rVV10", "program": "dft", "known_error": "In our tests of HSE06 on 19 crystals without moments, the electronic permittivity was typically 2% from the measured one, and at worst 35% too low."}, "notes": ["The structure's stability wasn't tested in HSE06.", "The values leave out spin–orbit coupling.", "The remaining notes are on the crystal's structure and ground state.", "Without spin–orbit coupling, a narrow gap in r²SCAN+rVV10 of a compound of Sb, Te, Hg or Tl can be too wide as well as too narrow."], "caution": "Some of these results are doubtful; see the notes after them.", "structure": {"cell": {"a": 9.37, "b": 12.266, "c": 10.166}, "sites": [["Cs", "4c", 0, 0.0689, 0.25], ["Cs", "4c", 0, 0.711, 0.25], ["Te", "4c", 0, 0.3881, 0.25], ["Te", "16h", 0.2317, 0.3915, 0.0386]], "relaxed_in": "r²SCAN+rVV10", "starting_structure": "a calculated one from the Materials Project"}, "values": {"electronic_permittivity": null, "refractive_index": null, "principal_refractive_indices": null, "birefringence": null, "reflectance_below_the_gap": null, "electronic_polarisability_Å3_per_formula_unit": null, "electronic_permittivity_tensor": null, "born_charges_e": null}, "ground_state": {"method": "r²SCAN+rVV10", "program": "dft", "energy_above_hull_meV_per_atom": 0, "magnetic_order": "none"}, "notes_on_the_results": {"notes": ["The numbers that follow are only as calculated, and are too unsure to count as results. The response to a field didn't converge with the k-points of our usual mesh, and no finer one was run.", "Electronic permittivity ε∞, with the ions held: 7.25 along a, 8.30 along b and 9.22 along c, with a mean of 8.25. Well below the gap and above the vibrations, the mean gives a refractive index of 2.873, and the birefringence is 0.344.", "Born charges in e, as means over directions: Cs1 +1.57 (principal values +1.08, +1.67 and +1.96), Cs2 +1.34 (principal values +1.15, +1.41 and +1.46), Te1 +3.42 (principal values −0.99, +4.66 and +6.59), Te2 −1.58 (principal values −3.40, −0.96 and −0.39).", "Where the gap without exact exchange is narrow or closed, as it is here, HSE06's electronic permittivity can be far off."]}, "run_times": {"this_property": ["HSE06 single point (14 atoms, 16 k-points): 26 s on 16 vCPUs (Intel Xeon).", "HSE06 DFPT permittivity and Born charges with their ground state (14 atoms, 16 k-points): 35 min on 32 vCPUs (Intel Xeon).", "Together these used 19 vCPU-hours."]}}